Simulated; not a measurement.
{"material": "amorphous Si₆₉Ca₃₁ oxynitride with 50% N", "nominal_atomic_percent": {"Ca": 13.18, "N": 28.74, "O": 28.74, "Si": 29.34}, "how_its_cells_were_made": "The learned potential PET-MAD-S 1.6 cooled 6 melts of about 100 atoms (starting temperature 3600 to 4100 K) at 78 to 90 K/ps, with its pressure corrected to DFT's, to 45% of their starting temperature, and then to 300 K in a few ps. VASP, in r²SCAN+rVV10 without spin, then relaxed each glass's atoms and volume at 0 K. Springs kept the hot anions from pairing. So fast a quench leaves more disorder than a real glass has, and the composition may really crystallise or unmix.", "cells": 6, "density": {"method": "The volume that VASP's r²SCAN+rVV10 gave after the learned potential's quench.", "known_error": "It was 4% from the measured density (root mean square) in 45 oxide glasses and dense films.", "g_per_cm3": 2.85}, "thermal_conductivity": {"method": "Calculated by the harmonic theory of Allen and Feldman, in r²SCAN+rVV10 without spin, by our plane-wave PAW DFT code. That relaxed each cell's atoms again at its volume, to 0.003 eV/Å, and found its force constants by perturbation theory, at 500 eV and Γ. They were interpolated to 4×4×4 wavevectors, with the long-ranged forces of the Born charges. A mode's diffusivity sums its couplings to the others by the heat flux, and we gave that sum's delta function a Gaussian's standard deviation of 1.4 to 1.5 meV, which is four spacings of the lower half of the modes. The modes have Bose–Einstein statistics, and the structure is frozen at every temperature. Anharmonicity, the long free paths of sound waves, any electrons' heat and a film's interfaces are left out.", "known_error": "It usually reads low, and it failed its check on films. For about 55 bulk oxide glasses at room temperature, it gave a median 0.8 of the measured value, and 0.65 to 1.1 for eight in ten. About a quarter of those were measured as diffusivities, which we multiplied by our own heat capacities. For 19 oxide and nitride films the median was 0.8 too, but that range was 0.5 to 1.6, and it predicted the changes between one laboratory's films no better than assuming none. In–Zn and In–Ga–Zn oxides read 0.45 to 0.75, and no oxide of Hf or Zr could be checked. Other temperatures are nearly unchecked, and the cold values can be much lower still, as Si₃N₄'s was at 100 K.", "numerical_tests": "In tests on three to fourteen oxide cells each, other k-points, a higher cutoff or HSE06 moved the value at 300 K by under 2%. Twice the atoms moved Al₂O₃'s by 2%, and SiO₂'s by −1 ± 8%. VASP's force constants, with our own sum, agreed within 3% in two cells.", "at_300_k_w_per_m_k": 0.966, "its_standard_error_over_the_cells": 0.03, "by_cell_at_300_k_w_per_m_k": {"1": 1.02, "2": 0.831, "3": 0.976, "4": 1.06, "5": 0.964, "6": 0.952}, "thermal_diffusivity_at_300_k_mm2_per_s": 0.479, "by_temperature_w_per_m_k": {"100 K": 0.442, "150 K": 0.643, "200 K": 0.786, "250 K": 0.89, "300 K": 0.966, "400 K": 1.07, "500 K": 1.13, "600 K": 1.17}}, "minimum_thermal_conductivity": {"method": "Cahill and Pohl's formula, for comparison, with the speeds of sound from Voigt's averages of VASP's r²SCAN+rVV10 elastic constants. For those a learned potential proposed how the ions follow a strain.", "known_error": "For about 75 oxides and nitrides, the value at 300 K was a median 1.0 times the measured one, and 0.7 to 1.6 for eight in ten. Such cells' Young's moduli average about a fifth under the measured ones, so the speeds are probably a tenth low.", "longitudinal_and_transverse_speeds_km_per_s": [7.41, 4.2], "at_300_k_w_per_m_k": 1.3, "at_high_temperature_w_per_m_k": 1.6}, "thermodynamics": {"method": "Our harmonic sums over the same r²SCAN+rVV10 modes of our DFT code, at constant volume.", "known_error": "They weren't checked against measurements. They leave out anharmonicity, expansion, the glass transition and the configurational entropy.", "heat_capacity_j_per_g_k": {"100 K": 0.241, "150 K": 0.392, "200 K": 0.517, "250 K": 0.622, "300 K": 0.707, "400 K": 0.831, "500 K": 0.913, "600 K": 0.966}, "vibrational_entropy_at_300_k_j_per_k_and_mole_of_atoms": 14.3, "zero_point_energy_mev_per_atom": 95.6}, "vibrations": {"method": "Our sums over the same harmonic r²SCAN+rVV10 modes and Allen–Feldman diffusivities of our DFT code, with the cells pooled. A participation ratio is 1 where all atoms share a mode's energy equally.", "known_error": "They weren't checked against measurements. In four cells of various glasses, VASP's wavenumbers agreed within about 5 cm⁻¹ (root mean square). So small a cell describes the lowest band poorly, and overstates a localised mode's participation ratio.", "columns": ["per cent of the modes", "their mean diffusivity in mm²/s", "per cent of the conductivity at 300 K", "their mean participation ratio at Γ", "per cent of the infrared intensity at Γ, by the Born charges of every cell"], "by_wavenumber_per_cm": {"0 to 100": [4.1, 0.944, 12.6, 0.21, 0.6], "100 to 200": [13.3, 0.645, 27.2, 0.31, 2.7], "200 to 300": [14.2, 0.541, 22.8, 0.42, 3.9], "300 to 400": [13.0, 0.448, 15.5, 0.47, 5.1], "400 to 500": [11.8, 0.377, 10.3, 0.43, 8.9], "500 to 600": [7.7, 0.296, 4.5, 0.37, 6.4], "600 to 700": [6.4, 0.246, 2.5, 0.3, 4.4], "700 to 800": [6.5, 0.179, 1.5, 0.22, 10.5], "800 to 900": [6.8, 0.173, 1.1, 0.19, 18.2], "900 to 1000": [6.8, 0.204, 1.0, 0.18, 20.2], "1000 to 1100": [5.6, 0.248, 0.8, 0.16, 12.4], "1100 to 1200": [3.0, 0.158, 0.2, 0.08, 4.9], "1200 to 1300": [0.8, 0.078, 0.0, 0.03, 1.8]}}, "dielectric_response": {"method": "Perturbation theory in r²SCAN+rVV10 by our DFT code, on a shifted 2×2×2 mesh, with the ions' part from the harmonic modes at Γ. One soft mode can dominate that part in a cell, so these are medians over every cell.", "known_error": "These weren't themselves checked against measurements. In 356 oxide cells both constants were a median 2% above those of a method in VASP, whose static constant erred by about 25% against measured oxides. That one was 1.6 to 1.8 times too high for five of nine films with much La or Zr, and only 0.4 to 0.6 of the four highest measured constants, those of Nb₂O₅, SrTa₂O₆, LaLuO₃ and a bismuth borate.", "electronic_dielectric_constant": 3.31, "static_dielectric_constant": 9.36, "mean_born_charges_e": {"Ca": 2.4, "N": -2.29, "O": -1.97, "Si": 3.09}}, "run_times": ["r²SCAN+rVV10 relaxation, perturbation theory with a field and Allen–Feldman sums in our DFT code, 6 runs (99 to 103 atoms): 384 to 489 s each on 16 vCPUs (AMD EPYC)."]}